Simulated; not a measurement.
{"formula": "LiOsF6", "space_group": "R-3", "property": "dielectric response", "method": {"name": "r²SCAN finite displacements for the vibrations and the Born charges, by forces and Berry phases, and HSE06 perturbation theory for the electronic permittivity, at 0 K, in its magnetic order and averaged over that order's domains", "program": "dft", "known_error": "In our tests of this method on magnetic insulators in which HSE06 gave a value, most of them with a U, the electronic permittivity was typically 5% from the measured one (12 crystals, whose mean errors reached 10%), and the static one typically 7% (15, many measured at room temperature, whose mean errors reached 21%), but no tested crystal had a moment on a 4d or 5d metal."}, "notes": ["Perturbation theory here doesn't take r²SCAN with spin, so the electronic permittivity is HSE06's, on the same structure.", "The indices and the reflectance, at normal incidence, hold well below the gap and above the vibrations, and the polarisability is by Clausius and Mossotti's relation. A single permittivity is a mean over directions, and the single index and the reflectance follow from the mean electronic permittivity. The principal indices are listed lowest first, and the birefringence is their spread.", "Tensors have x along a and y in the plane of a and b, and a Born tensor is that of the atom at its site's listed position, with a row for each direction of the field.", "The listed frequencies are harmonic, at Γ and transverse, with each degenerate set given once. Stability away from Γ wasn't calculated.", "The values leave out spin–orbit coupling.", "The remaining notes are on the crystal's structure and ground state.", "With spin–orbit coupling a gap in r²SCAN is usually too narrow, so it needn't be nearer the real one than the gap without.", "The magnetic orders were compared without spin–orbit coupling, which is strong on Os, and can change which is lowest.", "r²SCAN can choose the wrong magnetic order, or give one to a crystal that really has none."], "caution": "The crystal's structure or ground state is in some doubt; see the notes after the results.", "structure": {"cell": {"a": 5.052, "c": 13.583}, "sites": [["Li", "3a", 0, 0, 0], ["Os", "3b", 0, 0, 0.5], ["F", "18f", 0.0117, 0.3822, 0.2471]], "relaxed_in": "r²SCAN", "starting_structure": "a calculated one from the Materials Project"}, "values": {"static_permittivity": 5.36, "electronic_permittivity": 2.33, "ionic_permittivity": 3.03, "refractive_index": 1.53, "principal_refractive_indices": [1.524, 1.527, 1.527], "birefringence": 0.003, "reflectance_below_the_gap": 0.043, "electronic_polarisability_Å3_per_formula_unit": 7.33, "static_permittivity_tensor": [[5.2, 0, 0], [0, 5.2, 0], [0, 0, 5.66]], "electronic_permittivity_tensor": [[2.33, 0, 0], [0, 2.33, 0], [0, 0, 2.32]], "born_charges_e": [{"site": "Li", "mean": 1.37, "tensor": [[1.31, -0.27, 0], [0.27, 1.31, 0], [0, 0, 1.48]]}, {"site": "Os", "mean": 4.45, "tensor": [[4.51, 0.13, 0], [-0.13, 4.51, 0], [0, 0, 4.33]]}, {"site": "F", "mean": -0.97, "tensor": [[-0.9, -0.45, 0.47], [-0.49, -1.05, 0.54], [0.46, 0.51, -0.97]]}], "infrared_active_frequencies_cm-1": [209, 232, 251, 255, 311, 313, 610, 617], "permittivity_that_each_adds": [0.07, 0.04, 0.39, 0.53, 0.93, 0.51, 0.38, 0.17], "other_optical_frequencies_cm-1": [103, 144, 254, 258, 606, 690], "highest_polar_longitudinal_frequency_cm-1": 700}, "ground_state": {"method": "r²SCAN", "program": "dft", "energy_above_hull_meV_per_atom": 0, "magnetic_order": "antiferromagnetic"}, "notes_on_the_results": {"notes": ["Of the 3.03 that the ions add to the mean permittivity, 0.93 comes from the vibration at 311 cm⁻¹ (kinetic energy 75% Li and 21% F), 0.53 from that at 255 cm⁻¹ (61% F, 20% Li and 19% Os) and 0.51 from that at 313 cm⁻¹ (82% Li and 15% F). The lowest vibration that adds 0.1 or more is at 251 cm⁻¹ (74% F and 18% Os), and adds 0.39. The polar vibrations' mean frequency, weighted by what each adds and taken over inverse squares, is 306 cm⁻¹.", "The lowest optical vibration's kinetic energy is 100% F, and the highest one's 100% F.", "The structure's symmetry forbids piezoelectricity.", "For comparison, the crystal was relaxed again and calculated wholly in PBEsol, with a U of 2.5 eV on Os. Its volume there is 7.7% larger. Its gap on the k-mesh is then 2.10 eV. That gives a mean electronic permittivity of 2.41 and a static one of 5.91, with the lowest vibration at 69 cm⁻¹. That relaxation, and any run in PBEsol with phonons or Berry phases, count in this record's times, but not in its values.", "The remaining notes are on the crystal's structure and ground state.", "Without a U, the gap in r²SCAN of a compound with moments on an open d shell can be several times too narrow."]}, "run_times": {"this_property": ["r²SCAN finite-difference Γ-point phonons with their ground state (16 atoms, 72 k-points, spin-polarised): 5.0 min on 16 vCPUs (AMD EPYC).", "r²SCAN single point with Berry-phase polarisation, 25 runs (16 atoms, 144 k-points, spin-polarised): 11 to 22 s each on 16 vCPUs (AMD EPYC), summing to 7.3 min.", "HSE06 single point (16 atoms, 24 k-points, spin-polarised): 22 s on 16 vCPUs (AMD EPYC).", "HSE06 DFPT permittivity and Born charges with their ground state (16 atoms, 24 k-points, further k-points of its own for the field's response, spin-polarised): 3.6 min on 16 vCPUs (AMD EPYC).", "PBEsol+U single point (16 atoms, 54 k-points, spin-polarised): 11 s on 4 vCPUs (AMD EPYC).", "PBEsol+U single point (16 atoms, 192 k-points, spin-polarised): 15 s on 16 vCPUs (AMD EPYC).", "PBEsol+U relaxation (16 atoms, 54 k-points, spin-polarised, 7 steps): 10 s on 16 vCPUs (AMD EPYC).", "PBEsol+U single point with band energies, 2 runs (16 atoms, 192 k-points, spin-polarised): 20 s (bands at 156 k-points) and 20 s (bands at 69 k-points) on 16 vCPUs (AMD EPYC).", "PBEsol+U DFPT Γ-point phonons, permittivity and Born charges with their ground state (16 atoms, 72 k-points, further k-points of its own for the field's response, spin-polarised): 65 s on 16 vCPUs (AMD EPYC).", "Together these used 4.9 vCPU-hours."]}}